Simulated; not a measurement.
{"guest": "Al", "face": "C54-TiSi₂(111)", "about": "Al in place of Si, from the face inwards. That bears on whether it gathers at the face of a growing film of TiSi2, or is buried in it. The face was cut from the crystal with a = 4.81, b = 8.27, c = 8.54 Å, with Si outermost.", "method": "Plane-wave PAW DFT in VASP 6.6.1, with its usual datasets at 450 eV. rev-vdW-DF2 made the structures, from the proposals of the learned potential PET-MAD. RPBE, BEEF-vdW and r²SCAN+rVV10 are single points on those, with all lengths scaled to each one's own lattice. The face is an ideal one, in a small cell with no other defect, and energies are electronic unless they say otherwise. The slab is Ti18Si36, 10.6 Å thick with its lowest 15 atoms held, in a cell of 0.68 nm² by 24.4 Å. Its k-mesh is 3×2 shifted for structures and 5×4 shifted for energies, which are extrapolated from a Gaussian smearing of 0.2 eV, and have a dipole correction. The slab's runs have no spin, and each state was tested for a magnet from one start in rev-vdW-DF2. As the clean slab relaxed, an atom moved by 1.07 Å from the ideal cut. Against rev-vdW-DF2's, lengths are +0.7% in RPBE, -0.1% in BEEF-vdW, -0.4% in r²SCAN+rVV10. The guest is counted from solid Al, and the atom that it replaces from solid Si, which needn't be in equilibrium with this compound.", "search": "One Si atom was replaced in each of 4 of its planes. At each site, PET-MAD relaxed 32 starts up to 1.5 Å off the site, and DFT the lowest one or two that stayed within 2.4 Å of it and left the other atoms on theirs. Any structure in which whole planes of the film had slid was set aside, even if lower, since these values are for the unfaulted film. The guest may be lower between the atoms, on top of the face, or where a neighbour has filled the site, none of which is sought here, and nor is any barrier.", "known_errors": ["Our check against measurements, mostly quoted ones, had only lone atoms in pure metals, with no halogen and only two on a lattice site. It added the interstitials' zero-point energies. For the deepest H's energy against the enthalpy of solution in the bulk, in 14 cases (H), rev-vdW-DF2 was off by a mean 0.11 eV (24% of their mean size), and by 21% in the changes between them, which met our mark. The first figure is 42% in RPBE, 52% in BEEF-vdW and 23% in r²SCAN+rVV10. For the face's state against the deepest, beside the enthalpy of segregation, in 15 cases (C, S, Si and H), rev-vdW-DF2 was off by a mean 0.29 eV (23% of their mean size), and by 56% in the changes between them, which missed our mark. The first figure is 25% in RPBE, 25% in BEEF-vdW and 30% in r²SCAN+rVV10. Those on a lattice site were off by 0.70 eV (50%) and 0.75 eV (79%), against measurements that we had marked beforehand as weak.", "In random samples, the differences between a case's states and tops moved by a mean 0.01 eV (1% of their mean size) and at most 0.10 eV, in 174 cases, with two more k-points each way in rev-vdW-DF2. Lone atoms' formation energies then moved by a mean 0.01 eV (1% of their mean size) and at most 0.14 eV, in 171 cases. The Bader charges' grid wasn't tested.", "Our DFT code, a second code with its own datasets, differed on the energies between states and tops by a mean 0.02 eV (1% of their mean size) and at most 0.14 eV, in 122 cases, and in r²SCAN+rVV10 by a mean 0.02 eV (1% of their mean size) and at most 0.15 eV, in 122 cases. It didn't repeat the formation energies.", "On lattice sites, a larger slab moved those differences in rev-vdW-DF2 by a mean 0.11 eV (13% of their mean size) and at most 0.53 eV, in 18 cases, and the formation energies by a mean 0.09 eV (5% of their mean size) and at most 0.59 eV, in 20 cases.", "Between the atoms, a larger slab moved those differences in rev-vdW-DF2 by a mean 0.08 eV (4% of their mean size) and at most 0.37 eV, in 9 cases, and the formation energies by a mean 0.05 eV (4% of their mean size) and at most 0.20 eV, in 9 cases.", "With three times the starts, on the same potential, 1 of 119 states and 1 of 15 tops were new or over 0.05 eV lower."], "sites": [{"site_under_the_outermost_atoms_Å": 0.0, "the_guest_lies": "in the site", "formation_energy_eV": {"rev-vdW-DF2": 0.23, "RPBE": 0.32, "BEEF-vdW": 0.3, "r²SCAN+rVV10": 0.32, "range": "0.09 eV, 31% of their mean size", "signs": "agree"}, "energy_over_that_at_4.4_Å_eV": {"rev-vdW-DF2": -0.08, "RPBE": 0.04, "BEEF-vdW": 0.0, "r²SCAN+rVV10": 0.05, "range": "0.13 eV, of values near zero", "signs": "differ"}, "in_rev-vdW-DF2": {"move_off_the_site_Å": 0.28, "height_over_the_clean_face's_outermost_atoms_Å": 0.26, "nearest_neighbours_Å": {"Si": [2.52, 2.53], "Ti": [2.69, 2.79, 3.01]}, "bader_charge_e": 0.44, "largest_move_of_a_film_atom_Å": 0.12, "it_and_its_neighbours_Å": "Al 0.00 0.00 0.26; Si 0.15 0.29 -2.24; Si 0.23 2.36 -0.64; Ti 1.70 -1.66 -0.99; Ti -2.10 1.37 -0.98; Ti -1.43 -1.70 -1.77"}}, {"site_under_the_outermost_atoms_Å": 0.6, "the_guest_lies": "in the site", "formation_energy_eV": {"rev-vdW-DF2": 0.35, "RPBE": 0.4, "BEEF-vdW": 0.4, "r²SCAN+rVV10": 0.41, "range": "0.06 eV, 15% of their mean size", "signs": "agree"}, "energy_over_that_at_4.4_Å_eV": {"rev-vdW-DF2": 0.05, "RPBE": 0.12, "BEEF-vdW": 0.1, "r²SCAN+rVV10": 0.14, "range": "0.09 eV, 88% of their mean size", "signs": "agree"}, "in_rev-vdW-DF2": {"move_off_the_site_Å": 0.12, "height_over_the_clean_face's_outermost_atoms_Å": -0.5, "nearest_neighbours_Å": {"Si": [2.5, 2.8, 2.81], "Ti": [2.59, 2.68, 2.76, 2.84]}, "bader_charge_e": 0.33, "largest_move_of_a_film_atom_Å": 0.18, "it_and_its_neighbours_Å": "Al 0.00 0.00 -0.50; Si -0.31 -2.43 0.01; Ti 1.60 1.98 -0.99; Ti -2.39 -1.11 -0.95; Ti -1.53 1.89 -1.80; Si -0.10 -2.12 -2.33; Si 0.72 0.85 -3.08; Ti 2.26 -1.13 -1.78"}}, {"site_under_the_outermost_atoms_Å": 3.1, "the_guest_lies": "in the site", "formation_energy_eV": {"rev-vdW-DF2": 0.22, "RPBE": 0.18, "BEEF-vdW": 0.2, "r²SCAN+rVV10": 0.16, "range": "0.06 eV, 32% of their mean size", "signs": "agree"}, "energy_over_that_at_4.4_Å_eV": {"rev-vdW-DF2": -0.09, "RPBE": -0.1, "BEEF-vdW": -0.1, "r²SCAN+rVV10": -0.11, "range": "0.02 eV, of values near zero", "signs": "agree"}, "in_rev-vdW-DF2": {"move_off_the_site_Å": 0.03, "height_over_the_clean_face's_outermost_atoms_Å": -3.09, "nearest_neighbours_Å": {"Si": [2.56, 2.58, 2.68, 2.75, 2.77, 3.08, 3.09, 3.1], "Ti": [2.63, 2.64, 2.8, 2.86, 2.87]}, "bader_charge_e": 0.89, "largest_move_of_a_film_atom_Å": 0.11, "it_and_its_neighbours_Å": "Al 0.00 0.00 -3.09; Si -2.32 -1.01 -3.41; Si 1.62 1.98 -3.39; Ti 0.88 1.12 -0.88; Ti -0.11 -2.06 -4.73; Si -0.70 -0.78 -0.63; Si -1.51 1.89 -4.40; Si 2.21 -1.08 -4.38; Ti 0.76 0.92 -5.63; Ti -2.30 1.01 -1.71; Ti 1.52 -1.99 -1.68; Si -0.64 2.92 -2.35; Si 3.00 0.02 -2.35; Si -0.82 -2.91 -2.38"}}, {"site_under_the_outermost_atoms_Å": 4.4, "the_guest_lies": "in the site", "formation_energy_eV": {"rev-vdW-DF2": 0.31, "RPBE": 0.28, "BEEF-vdW": 0.3, "r²SCAN+rVV10": 0.27, "range": "0.04 eV, 14% of their mean size", "signs": "agree"}, "in_rev-vdW-DF2": {"move_off_the_site_Å": 0.02, "height_over_the_clean_face's_outermost_atoms_Å": -4.37, "nearest_neighbours_Å": {"Si": [2.48, 2.54, 2.73, 2.76, 2.77], "Ti": [2.6, 2.64, 2.8, 2.82, 2.94]}, "bader_charge_e": 0.85, "largest_move_of_a_film_atom_Å": 0.08, "it_and_its_neighbours_Å": "Al 0.00 0.00 -4.37; Si 0.85 1.11 -2.32; Si -0.08 -1.97 -5.97; Ti -2.40 -0.96 -4.70; Ti 1.59 2.08 -4.68; Si 1.51 -1.89 -3.09; Si -2.22 1.06 -3.13; Si 0.77 0.99 -6.85; Ti 2.30 -1.01 -5.61; Ti -1.51 2.02 -5.63; Ti -0.74 -0.88 -1.67"}}], "run_times": ["rev-vdW-DF2 single points on a crystal at several volumes in VASP, 3 runs (1 to 6 atoms): 364 to 784 s each on 16 vCPUs (AMD EPYC).", "RPBE single points on a crystal at several volumes in VASP, 3 runs (1 to 6 atoms): 19 to 281 s each on 16 vCPUs (AMD EPYC).", "BEEF-vdW single points on a crystal at several volumes in VASP, 3 runs (1 to 6 atoms): 347 to 917 s each on 16 vCPUs (AMD EPYC).", "r²SCAN+rVV10 single points on a crystal at several volumes in VASP, 3 runs (1 to 6 atoms): 100 to 1,004 s each on 16 vCPUs (AMD EPYC).", "a search with the learned potential PET-MAD, 5 runs (54 atoms): 38 to 72 s each on 16 vCPUs (AMD EPYC, Intel Xeon).", "rev-vdW-DF2 relaxation of a slab in VASP, with the learned potential PET-MAD choosing the steps, 6 runs (54 atoms): 346 to 732 s each on 16 vCPUs (AMD EPYC).", "rev-vdW-DF2 single point on a slab in VASP, with Bader's charges by critic2, 5 runs (54 atoms): 500 to 709 s each on 16 vCPUs (AMD EPYC).", "RPBE, BEEF-vdW and r²SCAN+rVV10 single points on a slab in VASP, 5 runs (54 atoms): 1,650 to 4,186 s each on 16 vCPUs (AMD EPYC, Intel Xeon).", "rev-vdW-DF2 test for spin in VASP, 5 runs (54 atoms): 511 to 1,118 s each on 16 vCPUs (AMD EPYC, Intel Xeon)."]}